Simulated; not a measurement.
{"formula": "Gd3Ru2Ge3", "space_group": "Cmcm", "property": "magnetic ground state among collinear orders", "method": {"name": "r²SCAN", "program": "dft", "known_error": "On compounds whose moments are Gd's in our tests, it told rightly whether a magnet has a net moment or is an antiferromagnet in 74 of 88, and gave a net moment to 14 of the 68 antiferromagnets. Its competing phases and elements may have used any of our builds. Put on one zero, their energies agreed within 0.13 meV per atom in nine of ten, but about one magnetic run in fifty ended in another state."}, "notes": ["The moments are spins alone, and a site's is that within a sphere whose radius is about 0.4 of its atom's shortest bond.", "A label such as Gd1 counts that element's sites, in the structure's order.", "r²SCAN can choose the wrong magnetic order in a metal."], "caution": "Some of these results are doubtful; see the notes after them.", "structure": {"cell": {"a": 4.257, "b": 10.973, "c": 14.056}, "sites": [["Gd", "4c", 0, 0.1414, 0.25], ["Gd", "8f", 0, 0.4205, 0.1136], ["Ru", "8f", 0, 0.2848, 0.5811], ["Ge", "4c", 0, 0.8294, 0.25], ["Ge", "8f", 0, 0.1193, 0.0404]], "relaxed_in": "r²SCAN", "starting_structure": "a calculated one from the Open Quantum Materials Database"}, "values": {"magnetic_order": "antiferromagnetic", "kind_of_order_is_decided_in_this_method": false, "net_moment_μB_per_formula_unit": 0.0, "site_moments_μB": {"Gd1": [7.12, -7.12], "Gd2": [7.11, -7.11], "Ru": [0.14, -0.14], "Ge1": [0.04, -0.04]}, "list_of_orders": [{"order": "the ground state's order (spins opposed in all of the Gd1–Gd2 pairs at 3.59 Å, none of the Gd2–Gd2 pairs at 3.64 Å and half of the Gd1–Gd2 pairs at 5.58 Å)", "energy_meV_per_magnetic_atom": -2.3}, {"order": "spins opposed in none of the Gd1–Gd2 pairs at 3.59 Å, all of the Gd2–Gd2 pairs at 3.64 Å and half of the Gd1–Gd2 pairs at 5.58 Å", "energy_meV_per_magnetic_atom": -1.3}, {"order": "spins opposed in all of the Gd1–Gd2 pairs at 3.59 Å, all of the Gd2–Gd2 pairs at 3.64 Å and all of the Gd1–Gd2 pairs at 5.58 Å", "energy_meV_per_magnetic_atom": -0.4}, {"order": "parallel spins", "energy_meV_per_magnetic_atom": 0}]}, "ground_state": {"method": "r²SCAN", "program": "dft", "energy_above_hull_meV_per_atom": 14}, "notes_on_the_results": {"notes": ["By their coarse meshes of k-points, the list's energies can be several meV off.", "The magnetic order is undecided, since the lowest states are too close to rank with confidence. One of them has a net moment of 21.5 μB per formula unit, and the values are for another. Spins are opposed in all of the Gd1–Gd2 pairs at 3.61 Å and in none of the Gd2–Gd2 pairs at 3.64 Å.", "This is the lowest state found from 20 collinear starts. The list's distances and energies, per Gd, are from rougher runs with fewer k-points, on the structure relaxed from parallel spins. With the two compared states relaxed and with the full k-points, this state lies 3.0 meV per Gd below parallel spins. The list leaves out further states, from +0.8 up."]}}